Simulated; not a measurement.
{"formula": "Hf", "space_group": "P6_3/mmc", "property": "relaxed structure and ground state", "method": {"name": "optB86b-vdW", "program": "VASP 6.6.1", "in_general": "The crystal is relaxed with density functional theory in VASP, a plane-wave PAW code, using optB86b-vdW, a nonlocal van der Waals functional, with spin. DFT starts from a learned potential's guess (PET-MAD or PET-OMat) where that lies near the starting structure, and from the starting structure too where the guess goes far. A few collinear magnetic orders are tried wherever a moment survives, and the relaxation keeps the starting symmetry unless such an order lowers it. All this is at 0 K, for perfectly ordered crystals, without zero-point energy, spin–orbit coupling or a Hubbard U. VASP gives the energies, forces and stresses, and our own optimiser moves the atoms and the cell, with the stress corrected for the finite cutoff."}, "values": {"volume_Å3_per_atom": 21.84, "density_g_per_cm3": 13.57, "formation_energy_eV_per_atom": 0.0, "band_gap_eV": 0.0, "magnetic_order": "none"}, "structure": {"cell": {"a": 3.171, "c": 5.017}, "sites": [["Hf", "2c", "1/3", "2/3", 0.25]], "relaxed_in": "optB86b-vdW", "starting_structure": "a measured one from the Crystallography Open Database", "before_relaxation": {"space_group": "P6_3/mmc", "cell": {"a": 3.196, "c": 5.051}, "sites": [["Hf", "2c", "1/3", "2/3", 0.25]]}}, "measured": ["Measured at an unlisted temperature: a = 3.196 Å and c = 5.051 Å (Russell, Journal of Applied Physics 24, 232, 1953; COD 1539076). The relaxed volume is 2.2% smaller."], "notes_on_the_results": {"notes": ["Relaxed Hf: space group P6_3/mmc, 2 atoms in the primitive cell, 21.84 Å³ per atom, 13.57 g/cm³", "Neighbours: Hf has 12 Hf (6 at 3.11 and 6 at 3.17 Å) [anticuboctahedron].", "Formation energy: 0.000 eV per atom, from hcp Hf (space group P6_3/mmc).", "Magnetism: no moments. No lower state came from starting with parallel spins.", "Band gap (optB86b-vdW): none, so it is a metal. The density of states at the Fermi level, averaged over about 0.1 eV, is 0.72 per eV per atom."]}, "run_times": {"this_calculation": ["VASP, optB86b-vdW single point, 3 runs (2 atoms, light settings): from 15 s (1,152 k-points) to 22 s (1,152 k-points, spin-polarised) on 16 vCPUs, summing to 55 s.", "The learned potential PET-OMat, finite-difference Hessian to precondition DFT's relaxation, 2 runs (2 atoms): 8 to 9 s each on 4 vCPUs (AMD EPYC).", "VASP, optB86b-vdW relaxation, 2 runs (2 atoms, 3 steps): 54 s (1,176 k-points) and 62 s (3,179 k-points) on 16 vCPUs (AMD EPYC).", "VASP, optB86b-vdW single point with band energies (2 atoms, 1,152 k-points, bands at 222 k-points): 42 s on 16 vCPUs (AMD EPYC).", "Together these used 58 vCPU-minutes."]}}